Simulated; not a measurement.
{"material": "Sr₀.₅Pb₀.₅SnO₃/Ba₀.₅Pb₀.₅ZrO₃ on LaInO₃(001)", "family": "junctions of perovskite oxides", "design": {"substrate": "LaInO3", "face": "001", "first": "Sr0.5Pb0.5SnO3", "second": "Ba0.5Pb0.5ZrO3"}, "junction": "Sr₀.₅Pb₀.₅SnO₃/Ba₀.₅Pb₀.₅ZrO₃ on LaInO₃(001)", "structure": "perovskite", "substrate": "LaInO₃", "face": "(001)", "method": {"program": "dft", "version": "0.2.0 for most permittivities and relaxations of superlattices", "settings": "PAW at 520 eV. Each layer is relaxed in r²SCAN as a strained bulk crystal. Its band edges are those of a dielectric-dependent hybrid, which is PBE0 with its share of exact exchange set once to the inverse of the layer's electronic permittivity in r²SCAN. r²SCAN adds the shifts from a finer k-mesh and from spin–orbit coupling. The potentials at the atoms of an r²SCAN superlattice line up the two layers, whose middles are held while the interfaces relax, and the barriers are the mean of its two interfaces'."}, "check_against_measurements": {"summary": "The barrier for holes was compared with five measured junctions (Schafranek et al., 2011; Treske et al., 2015; Baniecki et al., 2017; Kim et al., 2019; Hoffmann et al., 2026), which are too few for a verdict. Two of the five are photoemission values that their authors think 0.3 and 0.4 eV too small, and two more junctions were left out since laboratories disagree. Its mean error was 0.58 eV in a value, more than the measured values' mean size of 0.34 eV, and 0.43 eV in a change between two junctions, which beats predicting no change (0.73 eV) only through one of the five. Two barriers calculated as 1.1 eV were measured as 0.16 and 0.30 eV, and one calculated as −0.54 eV as 0.15 eV. HSE06, which hadn't been chosen beforehand, did better on the same five, with 0.37 eV in a value and 0.16 eV in a change. The barrier for electrons did worse than predicting no change, with a mean error of 1.2 eV on six junctions, whose values were derived from valence offsets and gaps, or from tunnelling fits that their authors call underestimates (Kim et al., 2017 and 2019; Cho et al., 2021). Alloys and the gaps are unchecked.", "properties": {"barrier for holes": {"bar": "missed, with too few cases, an error in a change of 0.43 eV, against a bar of 0.35 and 0.73 for predicting no change, and an error in a value of 0.58 eV, against a bar of 0.17", "least_change_taken_as_resolved": "0.75 eV"}}, "failed": {"barrier for electrons": "an error in a change of 0.83 eV, against a bar of 0.13 and 0.27 for predicting no change"}}, "warnings": "An alloy is one small ordered cell, the interfaces are undoped, and the atoms don't vibrate. Whether a layer could be grown, or would relax its strain, separate or take another structure, is untested. Each bulk layer keeps a centre of inversion, so a ferroelectric is calculated unpolarised. The superlattice's free planes can polarise. In five junctions with a titanate, barring their moves in the plane changed the r²SCAN line-up by up to 0.05 eV. Relaxed in the DFT code's r²SCAN, eleven alloys' lattice constants lay from 0.1% below to 0.8% above the interpolated ones, so an alloy's strains can be out by that much. Two B cations in equal amounts are in rock-salt order, whose gap may be far from a random alloy's. The layers share an AO plane at one interface and a BO₂ plane at the other, and the barriers are the mean of the two. Those planes leave no charge even where the cations' valences differ, so any electron gas is left out.", "definitions": "The barrier for electrons is the second layer's conduction edge less the first's, and that for holes is the first's valence edge less the second's. Of the four methods, the last is the result, and the only one that the check against measurements speaks of. The substrate only sets the lattice in the plane. Strain is positive under tension, against a lattice that in an alloy is interpolated linearly between calculated ones.", "barriers_from_the_first_layer_into_the_second_eV": {"r²SCAN": {"electrons": 1.265, "holes": 0.068}, "HSE06": {"electrons": 1.43, "holes": -0.032}, "dielectric-dependent hybrid": {"electrons": 1.391, "holes": -0.09}, "that hybrid with spin–orbit coupling": {"electrons": 1.264, "holes": -0.092}}, "calculated_alignment": "between straddling and staggered, as one barrier is under 0.1 eV", "layers": [{"material": "Sr₀.₅Pb₀.₅SnO₃", "is_an_ordered_model_of_an_alloy": true, "strains_along_the_cell_vectors_in_the_plane_percent": [1.71, 1.71], "principal_strains_in_the_plane_percent": [1.71, 1.71], "strain_along_the_growth_percent": -1.51, "mean_bonds_A": {"Sn–O": 2.077}, "mean_B_O_B_angles_degrees": {"in the plane": 160.9, "across the plane": 156.3}, "electronic_permittivity_r2scan": 4.76, "share_of_exact_exchange": 0.21, "orbitals_of_the_edges_r2scan": {"valence": {"O 2p": 0.808, "Pb 6s": 0.183}, "conduction": {"O 2s": 0.145, "O 2p": 0.269, "Sn 5s": 0.53, "Sr 5s": 0.016, "Pb 6s": 0.038}}, "gap_eV": {"r²SCAN": 2.065, "HSE06": 2.741, "dielectric-dependent hybrid": 3.126, "that hybrid with spin–orbit coupling": 3.114}, "structure_before_relaxing_A": {"symbols": ["O", "O", "O", "O", "O", "O", "O", "O", "O", "O", "O", "O", "Sn", "Sn", "Sn", "Sn", "Sr", "Pb", "Sr", "Pb"], "cell": [[5.839, 0.0, 0.0], [0.0, 5.839, 0.0], [0.0, 0.0, 8.036963]], "positions": [[1.313775, 1.605725, -0.200924], [4.233275, 1.313775, 0.200924], [1.605725, 4.525225, -0.200924], [4.525225, 4.233275, 0.200924], [0.29195, 0.0, 2.009241], [2.62755, 2.9195, 2.009241], [1.313775, 1.605725, 4.219406], [4.233275, 1.313775, 3.817558], [1.605725, 4.525225, 4.219406], [4.525225, 4.233275, 3.817558], [-0.29195, 0.0, 6.027722], [3.21145, 2.9195, 6.027722], [0.0, 0.0, 0.0], [2.9195, 2.9195, 0.0], [0.0, 0.0, 4.018482], [2.9195, 2.9195, 4.018482], [2.9195, 0.0, 2.009241], [0.0, 2.9195, 2.009241], [2.9195, 0.0, 6.027722], [0.0, 2.9195, 6.027722]]}, "structure_after_relaxing_A": {"symbols": ["O", "O", "O", "O", "O", "O", "O", "O", "O", "O", "O", "O", "Sn", "Sn", "Sn", "Sn", "Sr", "Pb", "Sr", "Pb"], "cell": [[5.839, 0.0, 0.0], [0.0, 5.839, 0.0], [0.0, 0.0, 7.996749]], "positions": [[1.382592, 1.536316, 7.671119], [4.259186, 1.343807, 0.310417], [1.579814, 4.495193, 7.686332], [4.456408, 4.302684, 0.32563], [0.429692, 0.036547, 1.999187], [2.515956, 2.986362, 1.999187], [1.382592, 1.536316, 4.324004], [4.259186, 1.343807, 3.687957], [1.579814, 4.495193, 4.308792], [4.456408, 4.302684, 3.672745], [5.409308, -0.036547, 5.997562], [3.323044, 2.852638, 5.997562], [-0.0, 0.0, 0.0], [2.9195, 2.9195, 0.0], [-0.0, 0.0, 3.998375], [2.9195, 2.9195, 3.998375], [2.940624, -0.104171, 1.999187], [-0.107836, 2.854256, 1.999187], [2.898376, 0.104171, 5.997562], [0.107836, 2.984744, 5.997562]]}}, {"material": "Ba₀.₅Pb₀.₅ZrO₃", "is_an_ordered_model_of_an_alloy": true, "strains_along_the_cell_vectors_in_the_plane_percent": [-0.97, -0.97], "principal_strains_in_the_plane_percent": [-0.97, -0.97], "strain_along_the_growth_percent": 1.22, "mean_bonds_A": {"Zr–O": 2.101}, "mean_B_O_B_angles_degrees": {"in the plane": 163.7, "across the plane": 164.0}, "electronic_permittivity_r2scan": 5.14, "share_of_exact_exchange": 0.195, "orbitals_of_the_edges_r2scan": {"valence": {"O 2p": 0.783, "Pb 6s": 0.21}, "conduction": {"O 2s": 0.005, "O 2p": 0.018, "Zr 4d": 0.93, "Pb 6p": 0.046}}, "gap_eV": {"r²SCAN": 3.399, "HSE06": 4.139, "dielectric-dependent hybrid": 4.426, "that hybrid with spin–orbit coupling": 4.286}, "structure_before_relaxing_A": {"symbols": ["O", "O", "O", "O", "O", "O", "O", "O", "O", "O", "O", "O", "Zr", "Zr", "Zr", "Zr", "Ba", "Pb", "Ba", "Pb"], "cell": [[5.839, 0.0, 0.0], [0.0, 5.839, 0.0], [0.0, 0.0, 8.387748]], "positions": [[1.313775, 1.605725, -0.209674], [4.233275, 1.313775, 0.209674], [1.605725, 4.525225, -0.209674], [4.525225, 4.233275, 0.209674], [0.291978, 0.0, 2.096937], [2.627522, 2.9195, 2.096937], [1.313775, 1.605725, 4.403548], [4.233275, 1.313775, 3.9842], [1.605725, 4.525225, 4.403548], [4.525225, 4.233275, 3.9842], [-0.291978, 0.0, 6.290811], [3.211478, 2.9195, 6.290811], [0.0, 0.0, 0.0], [2.9195, 2.9195, 0.0], [0.0, 0.0, 4.193874], [2.9195, 2.9195, 4.193874], [2.9195, 0.0, 2.096937], [0.0, 2.9195, 2.096937], [2.9195, 0.0, 6.290811], [0.0, 2.9195, 6.290811]]}, "structure_after_relaxing_A": {"symbols": ["O", "O", "O", "O", "O", "O", "O", "O", "O", "O", "O", "O", "Zr", "Zr", "Zr", "Zr", "Ba", "Pb", "Ba", "Pb"], "cell": [[5.839, 0.0, 0.0], [0.0, 5.839, 0.0], [0.0, 0.0, 8.44112]], "positions": [[1.291336, 1.628172, 8.203953], [4.198508, 1.27899, 0.000235], [1.640492, 4.56001, 8.440884], [4.547664, 4.210828, 0.237167], [0.141552, 0.26137, 2.11028], [2.657831, 2.77827, 2.11028], [1.291336, 1.628172, 4.457727], [4.198508, 1.27899, 4.220325], [1.640492, 4.56001, 4.220795], [4.547664, 4.210828, 3.983393], [5.697448, -0.26137, 6.33084], [3.181169, 3.06073, 6.33084], [-0.0, -0.0, -0.0], [2.9195, 2.9195, -0.0], [-0.0, -0.0, 4.22056], [2.9195, 2.9195, 4.22056], [2.971525, -0.052105, 2.11028], [0.144567, 2.774711, 2.11028], [2.867475, 0.052105, 6.33084], [-0.144567, 3.064289, 6.33084]]}}], "superlattice": {"thicknesses_A": {"Ba₀.₅Pb₀.₅ZrO₃": 23.2, "Sr₀.₅Pb₀.₅SnO₃": 26.0}, "atoms_held": [1, 3, 6, 8, 11, 14, 17, 20, 23, 26, 29, 31, 34, 36, 39, 42, 45, 48, 51, 53, 56, 59, 63, 66, 70, 73, 76, 79, 82, 85, 89, 92, 95, 98, 102, 105, 108, 111, 115, 118], "structure_before_relaxing_A": {"symbols": ["O", "O", "O", "O", "O", "O", "O", "O", "O", "O", "O", "O", "O", "O", "O", "O", "O", "O", "O", "O", "O", "O", "O", "O", "O", "O", "O", "O", "O", "O", "O", "O", "O", "Zr", "Zr", "Zr", "Zr", "Zr", "Zr", "Zr", "Zr", "Zr", "Zr", "Zr", "Ba", "Ba", "Ba", "Pb", "Pb", "Pb", "Ba", "Ba", "Pb", "Pb", "Pb", "O", "O", "O", "O", "O", "O", "O", "O", "O", "O", "O", "O", "O", "O", "O", "O", "O", "O", "O", "O", "O", "O", "O", "O", "O", "O", "O", "O", "O", "O", "O", "O", "O", "O", "O", "O", "O", "O", "O", "Sn", "Sn", "Sn", "Sn", "Sn", "Sn", "Sn", "Sn", "Sn", "Sn", "Sn", "Sn", "Sn", "Sr", "Sr", "Sr", "Pb", "Pb", "Pb", "Sr", "Sr", "Sr", "Sr", "Pb", "Pb", "Pb"], "cell": [[5.839, 0.0, 0.0], [0.0, 5.839, 0.0], [0.0, 0.0, 49.202514]], "positions": [[1.291336, 1.628172, 48.965347], [1.291336, 1.628172, 8.203953], [1.291336, 1.628172, 16.645073], [4.198508, 1.27899, 8.441355], [4.198508, 1.27899, 16.882475], [1.640492, 4.56001, 49.202278], [1.640492, 4.56001, 8.440884], [1.640492, 4.56001, 16.882004], [4.547664, 4.210828, 8.678287], [4.547664, 4.210828, 17.119407], [0.141552, 0.26137, 2.11028], [0.141552, 0.26137, 10.5514], [0.141552, 0.26137, 18.99252], [2.657831, 2.77827, 2.11028], [2.657831, 2.77827, 10.5514], [2.657831, 2.77827, 18.99252], [1.291336, 1.628172, 4.457727], [1.291336, 1.628172, 12.898847], [1.291336, 1.628172, 21.339967], [4.198508, 1.27899, 4.220325], [4.198508, 1.27899, 12.661445], [4.198508, 1.27899, 21.102565], [1.640492, 4.56001, 4.220795], [1.640492, 4.56001, 12.661915], [1.640492, 4.56001, 21.103035], [4.547664, 4.210828, 3.983393], [4.547664, 4.210828, 12.424513], [4.547664, 4.210828, 20.865633], [5.697448, 5.57763, 6.33084], [5.697448, 5.57763, 14.77196], [3.181169, 3.06073, 6.33084], [3.181169, 3.06073, 14.77196], [3.181169, 3.06073, 23.21308], [0.0, 0.0, 0.0], [0.0, 0.0, 8.44112], [0.0, 0.0, 16.88224], [2.9195, 2.9195, 8.44112], [2.9195, 2.9195, 16.88224], [0.0, 0.0, 4.22056], [0.0, 0.0, 12.66168], [0.0, 0.0, 21.1028], [2.9195, 2.9195, 4.22056], [2.9195, 2.9195, 12.66168], [2.9195, 2.9195, 21.1028], [2.971525, 5.786895, 2.11028], [2.971525, 5.786895, 10.5514], [2.971525, 5.786895, 18.99252], [0.144567, 2.774711, 2.11028], [0.144567, 2.774711, 10.5514], [0.144567, 2.774711, 18.99252], [2.867475, 0.052105, 6.33084], [2.867475, 0.052105, 14.77196], [5.694433, 3.064289, 6.33084], [5.694433, 3.064289, 14.77196], [5.694433, 3.064289, 23.21308], [1.382592, 1.536316, 24.886637], [1.382592, 1.536316, 32.883386], [1.382592, 1.536316, 40.880135], [4.259186, 1.343807, 25.522684], [4.259186, 1.343807, 33.519433], [4.259186, 1.343807, 41.516182], [4.259186, 1.343807, 0.310417], [1.579814, 4.495193, 24.90185], [1.579814, 4.495193, 32.898599], [1.579814, 4.495193, 40.895348], [4.456408, 4.302684, 25.537897], [4.456408, 4.302684, 33.534646], [4.456408, 4.302684, 41.531395], [4.456408, 4.302684, 0.32563], [0.429692, 0.036547, 27.211454], [0.429692, 0.036547, 35.208203], [0.429692, 0.036547, 43.204952], [2.515956, 2.986362, 27.211454], [2.515956, 2.986362, 35.208203], [2.515956, 2.986362, 43.204952], [1.382592, 1.536316, 29.536271], [1.382592, 1.536316, 37.53302], [1.382592, 1.536316, 45.529769], [4.259186, 1.343807, 28.900224], [4.259186, 1.343807, 36.896973], [4.259186, 1.343807, 44.893722], [1.579814, 4.495193, 29.521059], [1.579814, 4.495193, 37.517808], [1.579814, 4.495193, 45.514557], [4.456408, 4.302684, 28.885012], [4.456408, 4.302684, 36.881761], [4.456408, 4.302684, 44.87851], [5.409308, 5.802453, 23.21308], [5.409308, 5.802453, 31.209829], [5.409308, 5.802453, 39.206578], [5.409308, 5.802453, 47.203327], [3.323044, 2.852638, 31.209829], [3.323044, 2.852638, 39.206578], [3.323044, 2.852638, 47.203327], [0.0, 0.0, 25.212267], [0.0, 0.0, 33.209016], [0.0, 0.0, 41.205765], [2.9195, 2.9195, 25.212267], [2.9195, 2.9195, 33.209016], [2.9195, 2.9195, 41.205765], [2.9195, 2.9195, -0.0], [0.0, 0.0, 29.210642], [0.0, 0.0, 37.207391], [0.0, 0.0, 45.20414], [2.9195, 2.9195, 29.210642], [2.9195, 2.9195, 37.207391], [2.9195, 2.9195, 45.20414], [2.940624, 5.734829, 27.211454], [2.940624, 5.734829, 35.208203], [2.940624, 5.734829, 43.204952], [5.731164, 2.854256, 27.211454], [5.731164, 2.854256, 35.208203], [5.731164, 2.854256, 43.204952], [2.898376, 0.104171, 23.21308], [2.898376, 0.104171, 31.209829], [2.898376, 0.104171, 39.206578], [2.898376, 0.104171, 47.203327], [0.107836, 2.984744, 31.209829], [0.107836, 2.984744, 39.206578], [0.107836, 2.984744, 47.203327]]}, "structure_after_relaxing_A": {"symbols": ["O", "O", "O", "O", "O", "O", "O", "O", "O", "O", "O", "O", "O", "O", "O", "O", "O", "O", "O", "O", "O", "O", "O", "O", "O", "O", "O", "O", "O", "O", "O", "O", "O", "Zr", "Zr", "Zr", "Zr", "Zr", "Zr", "Zr", "Zr", "Zr", "Zr", "Zr", "Ba", "Ba", "Ba", "Pb", "Pb", "Pb", "Ba", "Ba", "Pb", "Pb", "Pb", "O", "O", "O", "O", "O", "O", "O", "O", "O", "O", "O", "O", "O", "O", "O", "O", "O", "O", "O", "O", "O", "O", "O", "O", "O", "O", "O", "O", "O", "O", "O", "O", "O", "O", "O", "O", "O", "O", "O", "Sn", "Sn", "Sn", "Sn", "Sn", "Sn", "Sn", "Sn", "Sn", "Sn", "Sn", "Sn", "Sn", "Sr", "Sr", "Sr", "Pb", "Pb", "Pb", "Sr", "Sr", "Sr", "Sr", "Pb", "Pb", "Pb"], "cell": [[5.839, 0.0, 0.0], [0.0, 5.839, 0.0], [0.0, 0.0, 49.202514]], "positions": [[1.522894, 1.44367, 48.991152], [1.291336, 1.628172, 8.203953], [1.29006, 1.624318, 16.656591], [4.198508, 1.27899, 8.441355], [4.206875, 1.288098, 16.917343], [1.530169, 4.410876, 49.057766], [1.640492, 4.56001, 8.440884], [1.635771, 4.556459, 16.846956], [4.547664, 4.210828, 8.678287], [4.530488, 4.222722, 17.111508], [0.209223, 0.195037, 2.131159], [0.141552, 0.26137, 10.5514], [0.192506, 0.22873, 19.00661], [2.629265, 2.853125, 2.10791], [2.657831, 2.77827, 10.5514], [2.604688, 2.829448, 19.004906], [1.291028, 1.629514, 4.451784], [1.291336, 1.628172, 12.898847], [1.254453, 1.67582, 21.335543], [4.223241, 1.303767, 4.144351], [4.198508, 1.27899, 12.661445], [4.167414, 1.259723, 21.012415], [1.664071, 4.585642, 4.280683], [1.640492, 4.56001, 12.661915], [1.687895, 4.622011, 21.290806], [4.551942, 4.205785, 4.005032], [4.547664, 4.210828, 12.424513], [4.548699, 4.222831, 20.819077], [5.67897, 5.595716, 6.335273], [5.697448, 5.57763, 14.77196], [3.19396, 3.035645, 6.324215], [3.181169, 3.06073, 14.77196], [3.211406, 2.899663, 23.18199], [0.009737, -0.063189, 0.03815], [0.0, 0.0, 8.44112], [0.001312, -0.016456, 16.886335], [2.9195, 2.9195, 8.44112], [2.914843, 2.92024, 16.887163], [-0.000378, -0.022941, 4.231984], [0.0, 0.0, 12.66168], [-0.001169, -0.042624, 21.122684], [2.891351, 2.929577, 4.206478], [2.9195, 2.9195, 12.66168], [2.968968, 2.922632, 21.116421], [2.939996, 5.808146, 2.10759], [2.971525, 5.786895, 10.5514], [2.969404, 5.773973, 18.996747], [0.01678, 2.680385, 2.13656], [0.144567, 2.774711, 10.5514], [0.148607, 2.702653, 18.988582], [2.871562, 0.062824, 6.332065], [2.867475, 0.052105, 14.77196], [5.67758, 3.058099, 6.330984], [5.694433, 3.064289, 14.77196], [5.935096, 2.774445, 23.174709], [1.376767, 1.546515, 24.855519], [1.382592, 1.536316, 32.883386], [1.38028, 1.539025, 40.877356], [4.270531, 1.355316, 25.474381], [4.259186, 1.343807, 33.519433], [4.268568, 1.350066, 41.521395], [4.441102, 1.525435, 0.259635], [1.613386, 4.53157, 24.925473], [1.579814, 4.495193, 32.898599], [1.582133, 4.496411, 40.895734], [4.448923, 4.315975, 25.510026], [4.456408, 4.302684, 33.534646], [4.450959, 4.309409, 41.531979], [4.345015, 4.417225, 0.238471], [0.423322, 0.115457, 27.200906], [0.429692, 0.036547, 35.208203], [0.431605, 0.094107, 43.198236], [2.518857, 2.955658, 27.19813], [2.515956, 2.986362, 35.208203], [2.525722, 2.977215, 43.208264], [1.375543, 1.544303, 29.530949], [1.382592, 1.536316, 37.53302], [1.388876, 1.53265, 45.525153], [4.266988, 1.351515, 28.887562], [4.259186, 1.343807, 36.896973], [4.285526, 1.360623, 44.902633], [1.586173, 4.503728, 29.498481], [1.579814, 4.495193, 37.517808], [1.626017, 4.531489, 45.48642], [4.449764, 4.311058, 28.87462], [4.456408, 4.302684, 36.881761], [4.458997, 4.30594, 44.914713], [5.499595, 5.908661, 23.188964], [5.41153, 5.830725, 31.206308], [5.409308, 5.802453, 39.206578], [5.486251, 5.975332, 47.194049], [3.318326, 2.850996, 31.204446], [3.323044, 2.852638, 39.206578], [3.311655, 2.861252, 47.211362], [0.008318, -0.035102, 25.198721], [0.0, 0.0, 33.209016], [0.001214, -0.010801, 41.201803], [2.920319, 2.93166, 25.195285], [2.9195, 2.9195, 33.209016], [2.920428, 2.920871, 41.208339], [2.942547, 2.91619, 0.046182], [-0.000772, -0.012778, 29.204788], [0.0, 0.0, 37.207391], [0.01743, -0.04187, 45.192026], [2.921478, 2.922777, 29.20023], [2.9195, 2.9195, 37.207391], [2.911819, 2.918225, 45.212619], [2.944148, 5.736948, 27.18776], [2.940624, 5.734829, 35.208203], [2.947888, 5.726394, 43.219806], [5.737935, 2.77296, 27.19982], [5.731164, 2.854256, 35.208203], [5.727005, 2.775452, 43.209319], [2.925863, 0.083332, 23.183139], [2.896767, 0.100186, 31.20368], [2.898376, 0.104171, 39.206578], [2.924292, 0.032788, 47.213483], [0.107093, 2.950649, 31.207482], [0.107836, 2.984744, 39.206578], [0.028867, 2.70649, 47.243424]]}}, "run_times": ["r²SCAN relaxation of a strained layer in the DFT code, 4 runs (20 atoms): 44 to 73 s each on 16 vCPUs (AMD EPYC, Intel Xeon).", "r²SCAN bands and permittivity of a strained layer in the DFT code, 2 runs (20 atoms): 80 to 198 s each on 16 vCPUs (AMD EPYC, Intel Xeon).", "r²SCAN, HSE06, dielectric-dependent hybrid and spin–orbit levels of a strained layer in the DFT code, 2 runs (20 atoms): 222 to 243 s each on 16 vCPUs (AMD EPYC, Intel Xeon).", "r²SCAN relaxation of the superlattice (120 atoms): 346 s on 16 vCPUs (Intel Xeon)."]}